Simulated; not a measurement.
{"formula": "CaMn6Ge6", "space_group": "Immm", "property": "Bader charges", "method": {"name": "r²SCAN, with Bader's analysis of the density", "program": "our DFT code", "known_error": "In our tests on over 100 crystals, our DFT code's and VASP's mean charges of an element differed by 0.01 e in the median, and by about 0.3 e at most, in perchlorates, where our DFT code's match a calculation with all the electrons."}, "notes": ["Sites are numbered by element in the order of the structure's list, and are given only where an element's atoms differ by 0.05 e or more.", "A range is over the atoms of one site, which the magnetic order or its distortion makes unlike.", "A Bader charge is not an oxidation state: in a salt it's usually smaller, and in an alloy it also counts how the atoms share the space.", "Our own script averages the atoms' charges, and gives any maximum of the density on a bond between two like atoms of a non-metal or metalloid to those atoms.", "Electrons between the atoms, as in an electride, count as an atom's unless the density has a maximum there.", "The remaining notes are on the crystal's structure and ground state.", "r²SCAN can give a metal moments that are too large, or that the real one lacks, and can choose the wrong order.", "r²SCAN's large moments on Mn made several metals' volumes over 5% too large in our tests."], "caution": "The crystal's structure or ground state is in some doubt; see the notes after the results.", "values": {"mean_charges_e": {"Ca": 1.33, "Mn": 0.42, "Ge": -0.64}, "charges_of_unlike_sites_e": {"Ge1": -0.5, "Ge2": {"from": -0.7, "to": -0.62}, "Ge3": -0.77}, "mean_basin_volumes_Å3": {"Ca": 12.5, "Mn": 12.5, "Ge": 19.7}}, "structure": {"cell": {"a": 5.444, "b": 8.109, "c": 9.323}, "sites": [["Ca", "2a", 0, 0, 0], ["Mn", "4h", 0, 0.2407, 0.5], ["Mn", "8k", 0.25, 0.25, 0.25], ["Ge", "4g", 0, 0.3473, 0], ["Ge", "4i", 0, 0, 0.3271], ["Ge", "4j", 0.5, 0, 0.1619]], "relaxed_in": "r²SCAN", "starting_structure": "a calculated one from the Alexandria database"}, "ground_state": {"method": "r²SCAN", "program": "our DFT code", "energy_above_hull_meV_per_atom": 72, "magnetic_order": "antiferromagnetic"}, "notes_on_the_results": {"notes": ["The remaining notes are on the crystal's structure and ground state.", "In its magnetic order, a distortion shifts atoms by up to 0.04 Å, which is averaged out in the structure that is given."]}, "run_times": {"this_property": ["Our DFT code, r²SCAN single point with Bader charges (26 atoms, 224 k-points, spin-polarised): 1.7 min on 16 vCPUs (AMD EPYC)."]}}